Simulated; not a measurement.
{"formula": "KAgB2Br8", "space_group": "R-3", "property": "band gap", "method": {"name": "HSE06, without phonons or spin–orbit coupling, but for the values that name the coupling", "program": "dft"}, "notes": ["Coordinates of k are in the reciprocal axes of the conventional cell."], "structure": {"cell": {"a": 6.343, "c": 27.461}, "sites": [["K", "3a", 0, 0, 0], ["Ag", "3b", 0, 0, 0.5], ["B", "6c", 0, 0, 0.2528], ["Br", "6c", 0, 0, 0.326], ["Br", "18f", 0.0211, 0.313, 0.7713]], "relaxed_in": "r²SCAN+rVV10", "starting_structure": "a calculated one from the Alexandria database"}, "values": {"band_gap_eV": 4.71, "gap_type": "indirect", "valence_top_at": "zone-boundary point k = (0.5, 0, 0.5)", "conduction_bottom_at": "Γ", "least_direct_gap_eV": 4.89, "least_direct_gap_at": "Γ", "band_gap_with_spin_orbit_eV": 4.69}, "ground_state": {"method": "r²SCAN+rVV10", "program": "dft", "energy_above_hull_meV_per_atom": 14, "band_gap_eV": 3.86, "magnetic_order": "none"}, "notes_on_the_results": {"notes": ["The gap with spin–orbit coupling is HSE06's, less the 0.02 eV that the coupling takes from the gap in r²SCAN on this structure."], "on_the_method": {"known_error": "In our tests on ten ionic halides to which it gave 4 to 6 eV, HSE06 was 1.1 to 2.6 eV narrower than the measured band gap."}}, "run_times": {"this_property": ["HSE06 single point with band energies (12 atoms, 25 k-points, bands at 5 k-points): 11 s on 16 vCPUs (AMD EPYC).", "r²SCAN single point, 2 runs (12 atoms): 10 s (32 k-points) and 28 s (196 k-points) on 4 vCPUs (Intel Xeon).", "r²SCAN single point with band energies, 2 runs (12 atoms, 32 k-points): 20 s (bands at 25 k-points) and 24 s (bands at 51 k-points) on 4 vCPUs (Intel Xeon).", "r²SCAN+SOC single point with band energies (12 atoms, 32 k-points, with a search for the band edges over many further k-points): 7 s on 16 vCPUs (Intel Xeon).", "Together these used 10 vCPU-minutes.", "Of these, the runs added for a study of the band edges with spin–orbit coupling (methods run: r²SCAN, r²SCAN+SOC) used 7.3 vCPU-minutes.", "A calculation may also rest on runs that weren't added for it."]}}